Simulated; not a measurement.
{"formula": "YCu6O8", "space_group": "Fm-3m", "property": "orbital make-up of the electronic states", "method": {"name": "r²SCAN, with Löwdin's projections of the states", "program": "our DFT code", "known_error": "In our tests on 61 crystals, our DFT code and VASP agreed within 0.05 eV on a centre and 1 point on a share nine times in ten, but another choice of orbitals often changes a share by 10 to 60% of itself, and typically moves a centre by 0.1 eV, or by 0.3 for an early metal's d and 0.7 for a metal's p."}, "notes": ["Our DFT code projects the states on free atoms' orbitals, made orthogonal by Löwdin's method, and our own script averages over energy, so counts and shares are approximate.", "A shell's centre is the mean energy of the middle 80% of its filled states, over all its element's atoms, and its marks are the means around their 10% and 90% points. Its count includes its share of the bonds, so a formally empty shell has one too.", "What a shell has below the lowest energy that is counted, as in the 2s bands of N, O and F, is left out, so its count can be short.", "Energies are from the Fermi level, and states are counted down to −12 eV. A shell may have gaps between its marks, so its centre is a mean and needn't be a level. Weight in a distant band can pull a mark far out, and the centre too.", "Densities of states are of both spins, and are converged to about 5%, except beside narrow peaks and in dips. Those at the Fermi level are averaged over about 0.1 eV, so beside a steep edge they take in its tail.", "The rest of the states lies in shells that aren't named, such as most elements' outer s, or in no orbital, as between the atoms. Most metals' empty p shells aren't projected on, so their neighbours' counts and shares take in part of that weight.", "The d shell of Y is wide enough to take in part of the neighbours' states, so its weight in the filled states and at the Fermi level can be too high.", "The remaining notes are on the crystal's structure and ground state.", "Without a U, r²SCAN can turn an insulating oxide or halide with moments into a metal.", "r²SCAN can give a metal moments that are too large, or that the real one lacks, and can choose the wrong order."], "caution": "The crystal's structure or ground state is in some doubt; see the notes after the results.", "structure": {"cell": {"a": 9.224}, "sites": [["Y", "4a", 0, 0, 0], ["Cu", "24d", 0, 0.25, 0.25], ["O", "32f", 0.1444, 0.1444, 0.1444]], "relaxed_in": "r²SCAN", "starting_structure": "a calculated one, made by putting other elements into a structure from the Materials Project or the Crystallography Open Database and relaxing it with the learned potential PET-OMat"}, "values": {"filled_shells": {"Y 4d": {"electrons_per_atom": 1.2, "centre_eV": -4.5, "lower_mark_eV": -6.7, "upper_mark_eV": -1.7}, "Cu 3d": {"electrons_per_atom": 9.2, "centre_eV": -3.04, "lower_mark_eV": -5.5, "upper_mark_eV": -1.6}, "O 2p": {"electrons_per_atom": 5.1, "centre_eV": -4.04, "lower_mark_eV": -6.4, "upper_mark_eV": -1.3}}, "states_at_the_fermi_level_per_eV_per_atom": 0.087, "mean_states_per_eV_per_atom_in_ranges_from_the_fermi_level": {"−1.5 to 0 eV": 0.43, "−0.3 to 0 eV": 0.27, "0 to 0.3 eV": 0.072, "0 to 1.5 eV": 0.24}, "shares_at_the_fermi_level_percent": {"O 2p": 49, "Cu 3d": 43, "the rest": 7}, "states_at_the_fermi_level_per_eV_per_atom_of_its_element": {"Y 4d": 0.005, "Cu 3d": 0.094, "O 2p": 0.08}}, "ground_state": {"method": "r²SCAN", "program": "our DFT code", "energy_above_hull_meV_per_atom": 57, "magnetic_order": "ferrimagnetic"}, "notes_on_the_results": {"notes": ["Within 1.5 eV of the Fermi level the density of states, per eV and atom and averaged over about 0.1 eV, is highest (0.89) at −1.35 eV. Within 1.5 eV of the Fermi level it is lowest (0.069) at +0.10 eV.", "The remaining notes are on the crystal's structure and ground state.", "In its magnetic order, a distortion strains the crystal by up to 0.5% and shifts atoms by up to 0.02 Å, which is averaged out in the structure that is given."]}, "run_times": {"this_property": ["Our DFT code, r²SCAN single point with density of states (15 atoms, 8×8×8 k-mesh, 14×14×14 k-mesh for the density of states, spin-polarised): 63 s on 16 vCPUs (AMD EPYC)."]}}